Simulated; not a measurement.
{"what": "The least recoil energy that knocks Cl off a surface, as in sputtering and in the ion step of plasma atomic layer etching", "surface": "bare NiAl(110), then modified (added Cl: 12 in the cell, or 13.0 per nm²)", "kick": "It's given to the Cl atom, along the outward normal.", "series": "Other records change the material, its ending, the modifier, its coverage, the kicked atoms or the angle.", "method": "Born–Oppenheimer molecular dynamics in plane-wave PAW DFT, with r²SCAN in VASP, a cutoff of 400 eV and no dipole correction. It has a shifted 2×2 mesh, Gaussian smearing of 0.2 eV, whose free energy it follows, and the PAW files Al, Cl and Ni.", "search": "The kicked atoms are given one common velocity, and the rest start still, at 0 K. Velocity Verlet moves them on VASP's forces, with no thermostat and a time step that keeps each move under about 0.1 Å. As bonds stretch, the electrons are solved again from spin-polarised starts, and a lower state is taken. A trial near the threshold then goes back to about where that state became the lower. The energy that it still gains is added to the outward motion of the kicked atoms and their ligands. A trial ends once the leading atom has turned back, or has come clear, with whatever it carries, by 2.5 Å more than the covalent radii's sum and at least 4 Å, or by 0.8 Å less once it's over the whole slab and pulled by under 0.2 eV/Å. One that does neither in 1.6 ps or 700 steps, or that nears the slab's next image, counts as not leaving. One that is clear counts as leaving if it has energy to spare. That is its kinetic energy along the normal, less the binding that remains and the numerical drift of the total energy, of which a hot molecule, or one with atoms that weren't kicked, is charged only its rise's share. The binding comes from the slab and the fragment calculated apart, each neutral and as it stands. Kicks are tried until one that takes it off and one that doesn't lie within 6%. That assumes that a stronger kick never does less, which can fail where the atom runs into others or can take them with it. Where that seemed likely, a weaker kick was tried too.", "limits": "This is one site and one direction, and counts only the first flight. What leaves is taken to be neutral, and the electrons stay in their lowest state that was found. Their total spin is free to change, which a real flight may be too quick for, and would then cost more. There are no vibrations, which would spread the threshold, and no spin–orbit coupling, which would lower it for a heavy open-shell atom. It isn't the ion energy at which sputtering begins, since an ion passes on only part of its energy, and that has to be turned outwards.", "check_against_measurements": "Three thresholds in r²SCAN were checked against electron-beam damage. A threshold's largest part is the energy to free an atom, which was checked by 24 elements' cohesive energies, without zero-point or spin–orbit terms. In r²SCAN those are a mean of 0.36 eV (6%) off, and the differences between elements 0.51 eV (25%), of which 94% have the right sign. The three thresholds meet the marks that were set beforehand, and those differences miss theirs, of 20%. Neither check has a surface of this sort, so it's unchecked.", "slab": "Al₃₂Ni₃₂Cl₁₂, over 92 Å². The slab was cut from the bulk crystal, with 4 atomic layers. The lowest 2 are held at the bulk's places. The modified layer is the lowest, in r²SCAN+rVV10 in our DFT code, of those that learned potentials proposed after 13,404 trial structures. A plasma leaves a layer that is less ordered, and often thicker. Its lattice is r²SCAN+rVV10's, from our DFT code. Its free atoms were relaxed in r²SCAN in VASP, to a largest force of 0.04 eV/Å.", "threshold_in_r²SCAN": {"eV": 6.07, "between_eV": [5.907, 6.232], "found": "as the middle of those two kicks, to within 2.7%", "the_Cl_leaves_just_above_it_as": "Cl, with AlCl₃ behind it"}, "the_kicked_atoms": {"about": "In r²SCAN, before the kick. Bonds are judged by distance, up to 1.25 times the covalent radii's sum, but none is counted between a compound's cations, and only one for an H on a non-metal. Bader's charges scatter by about 0.1 e between like atoms.", "kicked_mass_Da": 35.5, "depth_of_the_Cl_under_the_highest_atom_Å": 0.0, "bonds_to_the_rest_Å": {"Cl–Al": [2.08]}, "Bader_charges_e": {"the_kicked_Cl": -0.78, "mean_of_the_atoms_that_hold_it": {"Al": 2.37}}}, "frozen_removal_energy": {"about": "The energy to take the kicked atoms far away with every atom frozen, theirs and the slab's, as single points on the r²SCAN structure. The slab and the free atoms are each neutral, and each the lowest that a few starting spins led to. The other methods start from r²SCAN's electronic states, and only rVV10 has long-range dispersion. Nothing relaxes, so it's more than a desorption energy.", "eV": {"r²SCAN": 4.82, "r²SCAN+rVV10": 4.9, "PBEsol": 4.89, "RPBE": 4.44}, "the_methods": "agree that it costs energy", "spread_eV": 0.46, "spread_%_of_r²SCAN's": 9.5, "moments_in_r²SCAN_μB": {"free Cl": 1, "the slab that is left": 0.82}, "note": "The slab that is left has 0.7 μB in PBEsol and 0.8 μB in RPBE."}, "trials_in_r²SCAN": [{"kick_eV": 4.9, "outcome": "Cl₃Al comes clear, but would fall back", "after_fs": 970, "steps_calculated": 275, "highest_rise_Å": 3.32, "kinetic_energy_along_the_normal_eV": 0.0, "binding_that_remains_eV": 0.07, "spare_eV": -0.13, "drift_of_the_total_energy_%_of_the_kick": 9.6}, {"kick_eV": 5.17, "outcome": "the Cl turned back", "after_fs": 1011, "steps_calculated": 289, "highest_rise_Å": 3.17, "drift_of_the_total_energy_%_of_the_kick": 6.0}, {"kick_eV": 5.907, "outcome": "the Cl turned back", "after_fs": 117, "steps_calculated": 41, "highest_rise_Å": 2.55, "drift_of_the_total_energy_%_of_the_kick": -0.7}, {"kick_eV": 6.232, "outcome": "Cl, with AlCl₃ behind it, leaves", "after_fs": 129, "steps_calculated": 47, "highest_rise_Å": 3.09, "kinetic_energy_along_the_normal_eV": 0.44, "binding_that_remains_eV": 0.41, "spare_eV": 0.08, "gained_by_changes_of_spin_state_eV": 0.04, "drift_of_the_total_energy_%_of_the_kick": -0.8}, {"kick_eV": 6.575, "outcome": "Cl leaves", "after_fs": 111, "steps_calculated": 42, "highest_rise_Å": 3.46, "kinetic_energy_along_the_normal_eV": 0.47, "binding_that_remains_eV": 0.43, "spare_eV": 0.08, "gained_by_changes_of_spin_state_eV": 0.03, "drift_of_the_total_energy_%_of_the_kick": -0.6}, {"kick_eV": 7.115, "outcome": "Cl leaves", "after_fs": 89, "steps_calculated": 47, "highest_rise_Å": 3.47, "kinetic_energy_along_the_normal_eV": 1.3, "binding_that_remains_eV": 0.36, "spare_eV": 0.95, "gained_by_changes_of_spin_state_eV": 0.06, "drift_of_the_total_energy_%_of_the_kick": 0.0}], "the_slowest_flight_that_left": {"about": "In r²SCAN, after the kick of 6.232 eV. The rise, the kinetic energy and the pull are along the normal, for the centre of mass of the kicked atoms with any ligands that hung on them, less any that have broken away. Their moment is that within the PAW spheres, which hold only part of it.", "columns": ["fs", "rise_Å", "kinetic_energy_eV", "the_cell's_potential_energy_eV", "pull_back_eV_per_Å", "moment_μB"], "rows": [[9.23, 0.52, 5.31, 0.87, 2.69, 0.0], [19.92, 1.05, 3.83, 2.11, 2.75, 0.0], [32.67, 1.58, 2.47, 3.17, 2.4, 0.0], [45.7, 2.0, 1.51, 3.97, 2.1, 0.0], [70.14, 2.55, 0.54, 4.84, 1.38, 0.34], [112.99, 3.0, 0.07, 4.24, 0.42, 0.41]], "hardest_pull_eV_per_Å": 2.83, "at_a_rise_of_Å": 0.88, "as_Cl_comes_clear": {"angle_from_the_normal_deg": 64, "kinetic_energy_of_its_sideways_motion_eV": 0.19}}, "least_energy_of_a_particle_that_could_give_the_kick": {"about": "By the kinematics of one elastic head-on collision, from the r²SCAN threshold. They hold only for one direct hit from behind the atom, as by an electron that has crossed a thin foil, and aren't thresholds for a plasma's ions.", "an_ion_eV": {"He": 16.6, "Ne": 6.56, "Ar": 6.09, "Kr": 7.26, "Xe": 9.06}, "an_electron_keV": 90.1}, "tests_of_the_method": {"The frozen removal energy in r²SCAN on a Γ-centred 3×3 mesh": {"eV": 4.82, "difference_eV": 0.0, "difference_%": -0.1}}, "structure": {"about": "In Å, with atoms counted from 0.", "cell": [[11.43, 0.0, 0.0], [-5.715, 8.082, 0.0], [0.0, 0.0, 25.5]], "symbols": ["Ni", "Ni", "Ni", "Ni", "Ni", "Ni", "Ni", "Ni", "Al", "Al", "Al", "Al", "Al", "Al", "Al", "Al", "Ni", "Ni", "Ni", "Ni", "Ni", "Ni", "Ni", "Ni", "Al", "Al", "Al", "Al", "Al", "Al", "Al", "Al", "Ni", "Ni", "Ni", "Ni", "Ni", "Ni", "Ni", "Ni", "Al", "Al", "Al", "Al", "Al", "Al", "Al", "Al", "Ni", "Ni", "Ni", "Al", "Al", "Al", "Al", "Cl", "Cl", "Cl", "Ni", "Ni", "Ni", "Ni", "Ni", "Al", "Al", "Al", "Al", "Cl", "Cl", "Cl", "Cl", "Cl", "Cl", "Cl", "Cl", "Cl"], "positions": [[-2.858, 6.062, 2.0], [0.0, 2.021, 2.0], [0.0, 6.062, 2.0], [2.858, 2.021, 2.0], [2.858, 6.062, 2.0], [5.715, 2.021, 2.0], [5.715, 6.062, 2.0], [8.572, 2.021, 2.0], [4.286, 0.0, 2.0], [1.429, 4.041, 2.0], [7.144, 0.0, 2.0], [4.286, 4.041, 2.0], [10.001, 0.0, 2.0], [7.144, 4.041, 2.0], [1.429, 0.0, 2.0], [-1.429, 4.041, 2.0], [2.858, 0.0, 4.021], [0.0, 4.041, 4.021], [5.715, 0.0, 4.021], [2.858, 4.041, 4.021], [8.572, 0.0, 4.021], [5.715, 4.041, 4.021], [0.0, 0.0, 4.021], [-2.858, 4.041, 4.021], [4.286, 2.021, 4.021], [1.429, 6.062, 4.021], [7.144, 2.021, 4.021], [4.286, 6.062, 4.021], [-1.429, 2.021, 4.021], [-4.286, 6.062, 4.021], [1.429, 2.021, 4.021], [-1.429, 6.062, 4.021], [2.864, 2.045, 6.161], [0.003, 6.076, 6.052], [5.726, 2.001, 6.142], [2.857, 6.043, 5.968], [8.562, 2.031, 5.947], [5.669, 6.092, 6.005], [0.02, 2.019, 5.999], [-2.851, 6.042, 6.082], [4.301, 4.062, 6.065], [7.18, -0.007, 6.021], [7.13, 4.057, 5.993], [9.953, 0.014, 6.121], [-1.427, 4.003, 5.974], [1.47, 0.003, 5.996], [1.427, 4.029, 6.011], [4.255, 0.017, 6.043], [5.692, -0.055, 7.898], [5.802, 3.86, 7.926], [-2.815, 4.016, 7.867], [7.35, 1.976, 8.05], [-4.41, 6.04, 8.024], [-1.425, 6.125, 8.064], [1.46, 6.036, 7.973], [5.483, -0.911, 12.206], [1.26, 8.597, 9.683], [6.164, 5.02, 9.822], [2.817, 3.945, 7.931], [9.941, 1.874, 7.934], [0.151, 0.033, 7.846], [-0.073, 4.003, 7.858], [-2.894, 8.064, 8.069], [5.053, 9.201, 11.506], [3.936, 0.454, 11.86], [1.317, 2.055, 8.227], [4.272, 1.985, 8.274], [-1.444, 4.581, 9.713], [2.564, 5.331, 9.737], [4.438, 2.273, 10.67], [3.448, 10.391, 12.12], [6.684, 10.459, 10.712], [4.423, 8.264, 9.565], [2.956, 1.173, 13.55], [2.6, -0.512, 10.372], [-0.116, -0.478, 12.719]], "held_atoms": [0, 1, 2, 3, 4, 5, 6, 7, 8, 9, 10, 11, 12, 13, 14, 15, 16, 17, 18, 19, 20, 21, 22, 23, 24, 25, 26, 27, 28, 29, 30, 31], "kicked_atoms": [73], "direction_of_the_kick": [0, 0, 1], "moves_of_over_0.2_Å_by_the_end_of_the_trial_at_6.232_eV": {"Cl 55": [-0.2, 0.18, 0.96], "Al 64": [-0.13, -0.06, 0.42], "Cl 69": [-0.23, 0.27, 1.23], "Cl 73": [0.91, -0.65, 3.09], "Cl 74": [-0.07, 0.07, 0.6], "Cl 75": [0.11, 0.13, 0.16]}}, "run_times": ["r²SCAN relaxation in VASP (76 atoms): 983 s on 32 vCPUs (AMD EPYC).", "single point in VASP (r²SCAN), 9 runs (71 to 76 atoms): 348 to 1,541 s each on 32 vCPUs (AMD EPYC, Intel Xeon).", "single points of a free atom or molecule in VASP, in several spin states (r²SCAN), 3 runs (1 to 5 atoms): 30 to 215 s each on 16 vCPUs (AMD EPYC).", "a leg of a r²SCAN trajectory in VASP, 23 runs (76 atoms): 1,447 to 10,848 s each on 32 vCPUs (AMD EPYC, Intel Xeon).", "single points in VASP (r²SCAN, r²SCAN+rVV10, PBEsol, RPBE), 2 runs (75 to 76 atoms): 358 to 1,325 s each on 32 vCPUs (AMD EPYC, Intel Xeon).", "single points of a free atom or molecule in VASP, in several spin states (r²SCAN, r²SCAN+rVV10, PBEsol, RPBE) (1 atoms): 41 s on 16 vCPUs (AMD EPYC).", "r²SCAN single point in VASP, with Bader's charges by critic2 (76 atoms): 371 s on 32 vCPUs (AMD EPYC)."]}